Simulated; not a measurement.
{"formula": "SrCo4O8", "space_group": "C2/m", "property": "magnetocrystalline anisotropy and orbital moments", "method": {"name": "r²SCAN with spin–orbit coupling, by second variation with a local stand-in for r²SCAN's exchange–correlation kernel in the spins' response", "program": "dft", "known_error": "Our tests hardly cover such a crystal, and so don't give its error."}, "notes": ["These values belong to the calculated collinear order, which may well not be the real one, and another order would have others.", "Orbital moments are means over a site's atoms, within atomic spheres, in second variation, and positive where parallel to the atom's spin.", "The finest k-mesh has 800 points, with 96 empty bands and a smearing of 0.05 eV.", "The remaining notes are on the crystal's structure and ground state.", "In our tests on oxides, the gap in r²SCAN with a U missed measured ones by 0.5 eV on average, and was about as often too wide as too narrow.", "r²SCAN+U can choose the wrong magnetic order, or give one to a crystal that really has none.", "With a U, an order of the d orbitals can distort a crystal far more than it really does."], "caution": "Some of these results are doubtful; see the notes after them.", "structure": {"cell": {"a": 9.692, "b": 5.626, "c": 6.654, "beta": 117.9}, "sites": [["Sr", "2a", 0, 0, 0], ["Co", "2c", 0, 0, 0.5], ["Co", "2d", 0, 0.5, 0.5], ["Co", "4f", 0.25, 0.25, 0.5], ["O", "4i", 0.2214, 0, 0.662], ["O", "4i", 0.2776, 0, 0.3325], ["O", "8j", 0.0327, 0.25, 0.3344]], "relaxed_in": "r²SCAN+U (U = 2.3 eV on Co)", "starting_structure": "a calculated one, made by putting other elements into a structure from the Materials Project or the Crystallography Open Database and relaxing it with the learned potential PET-OMat"}, "values": {"anisotropy_constant_MJ_per_m3": 0.0035, "anisotropy_energy_meV_per_magnetic_atom": 0.0018, "hard_axis": "[1 0 −0.03]", "direction_is_clear_of_the_known_error": false, "orbital_moments_μB": {"spins along [103]": {"Co3": 0.01}, "spins along b": {"Co3": 0.047}}}, "ground_state": {"method": "r²SCAN+U", "program": "dft", "energy_above_hull_meV_per_atom": 29, "magnetic_order": "antiferromagnetic"}, "notes_on_the_results": {"notes": ["In the calculated order, spins are opposed in all of the Co3–Co3 pairs at 2.81 Å. An element's sites are numbered as they come in the structure. The real crystal's pattern can be another.", "These values may be far off, even in sign, since it is an insulator whose Co has 3 of one spin's d orbitals, and 2 of the other's, over 80% full.", "Spin–orbit coupling is added to the collinear state by second variation. In r²SCAN the spin moments within atomic spheres are Co3 ±0.71 μB. This calculation leaves out the U, so its moments and gap differ from the ground state's. Without spin–orbit coupling, and on a rough k-mesh, the gap is about 0.2 eV.", "The easiest direction comes out as [103]. Spins along b cost 0.002 meV per magnetic atom more, and along [1 0 −0.03], the hardest, 0.473. The barrier between the first two is K = 0.004 MJ/m³, to within about 0.031 from the k-points and their smearing. K is too near its error, so which direction is easier isn't settled.", "In meV per magnetic atom, the energy along b less that along [103] is made of −0.0022 from spin–orbit coupling in second variation and +0.0040 from the dipolar fields of every atom's moment, an anion's too (without a sample's shape). Half the change in each element's spin–orbit energy is Sr −0.0001, Co −0.0639, O +0.0159. That splits what two elements cause together equally between them, and would add up to the first part if second order were exact. Here the shares add up to −0.0481, which is far from it, so they are at best a rough guide to which element causes the anisotropy.", "The elements' parts add up to far more than the first part, as second order isn't enough, so second variation may be far off a self-consistent result.", "The anisotropy is for 0 K, and includes the dipolar energy. We haven't tested the orbital moments against measurements. The anisotropy belongs to the distorted crystal, and can be quite different in space group R-3m, with which the relaxation began.", "The remaining notes are on the crystal's structure and ground state.", "The crystal's relaxation began in space group R-3m with 13 atoms in the primitive cell, and didn't keep that symmetry."]}, "run_times": {"this_property": ["r²SCAN single point with force-theorem magnetic anisotropy, 6 runs (13 atoms, spin-polarised): from 33 s (60 k-points) to 2.1 min (100 k-points, 800-point k-mesh for the non-self-consistent bands) on 16 vCPUs (AMD EPYC), summing to 6.8 min.", "pymatgen, Ewald sums of magnetic dipoles: 1 s on 4 vCPUs (Intel Xeon).", "Together these used 1.8 vCPU-hours."]}}